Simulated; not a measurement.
{"material": "amorphous Si₅₀B₃₀K₂₀ oxide", "nominal_atomic_percent": {"B": 11.76, "K": 7.84, "O": 60.78, "Si": 19.61}, "how_its_cells_were_made": "The learned potential PET-MAD-S 1.6 cooled 6 melts of about 102 atoms (starting temperature 3900 to 4300 K) at 110 to 120 K/ps, with its pressure corrected to DFT's, to 45% of their starting temperature, and then to 300 K in a few ps. VASP, in r²SCAN+rVV10 without spin, then relaxed each glass's atoms and volume at 0 K. Springs kept the hot anions from pairing. So fast a quench leaves more disorder than a real glass has, and the composition may really crystallise or unmix.", "cell": "Number 2 of 6. One cell's values scatter about the glass's.", "atoms_in_the_cell": {"B": 12, "K": 8, "O": 62, "Si": 20}, "structure": {"method": "A learned potential's quench, last relaxed in r²SCAN+rVV10 by our DFT code.", "cubic_cell_side_angstrom": 11.446, "positions_angstrom": {"B": [[7.82, 10.01, 8.47], [9.56, 6.18, 9.72], [8.62, 9.43, 3.49], [3.85, 1.53, 7.26], [6.85, 4.84, 2.06], [3.5, 4.07, 6.93], [8.56, 2.67, 9.92], [2.21, 7.66, 10.37], [8.08, 5.94, 0.18], [8.85, 7.1, 4.77], [4.22, 2.0, 2.77], [11.44, 0.94, 5.29]], "K": [[5.95, 8.14, 2.4], [5.73, 11.26, 4.5], [11.27, 7.61, 2.01], [7.3, 11.37, 0.45], [10.12, 3.58, 1.02], [11.42, 0.54, 11.06], [1.78, 3.3, 3.68], [2.94, 10.15, 2.41]], "O": [[7.43, 3.39, 10.43], [0.32, 10.49, 1.85], [1.86, 9.39, 7.62], [8.93, 3.01, 8.59], [2.74, 0.93, 7.8], [6.21, 7.63, 6.04], [0.45, 0.05, 4.37], [7.94, 1.96, 3.91], [9.59, 4.12, 6.28], [2.88, 8.78, 10.78], [7.04, 4.38, 3.33], [2.99, 4.09, 8.33], [9.18, 5.55, 10.9], [0.04, 9.63, 9.78], [5.64, 4.85, 1.44], [0.85, 1.66, 6.08], [0.22, 5.17, 5.09], [0.86, 2.49, 8.72], [7.95, 5.38, 1.43], [5.06, 9.81, 0.46], [9.39, 5.96, 4.21], [3.75, 2.97, 1.84], [0.77, 5.01, 1.5], [7.36, 4.81, 7.29], [1.21, 4.45, 10.36], [7.9, 9.36, 7.28], [3.8, 2.66, 6.54], [3.81, 7.73, 6.96], [10.1, 1.28, 5.33], [8.71, 7.13, 6.13], [1.52, 6.93, 11.3], [8.45, 8.08, 3.91], [5.77, 5.38, 9.7], [10.63, 9.05, 7.66], [5.19, 7.99, 9.91], [5.21, 9.86, 6.83], [3.27, 5.12, 0.44], [2.2, 7.23, 9.06], [1.36, 7.02, 6.55], [0.3, 0.06, 8.01], [6.4, 3.1, 5.62], [9.53, 5.58, 8.53], [3.49, 1.04, 3.23], [4.34, 10.4, 9.33], [9.94, 9.87, 3.68], [0.57, 4.87, 7.76], [10.0, 7.46, 9.88], [8.77, 9.79, 9.46], [4.41, 8.86, 4.48], [6.8, 10.86, 8.75], [7.65, 10.09, 2.9], [7.28, 7.24, 8.51], [5.02, 0.83, 7.43], [5.55, 2.22, 3.19], [10.12, 3.45, 3.81], [4.72, 4.84, 6.79], [4.89, 3.25, 10.92], [10.12, 1.01, 2.73], [7.23, 6.9, 11.16], [9.2, 1.83, 10.68], [2.51, 4.61, 5.99], [5.85, 3.08, 8.37]], "Si": [[4.37, 4.03, 0.8], [10.11, 8.9, 9.21], [2.34, 7.82, 7.55], [5.98, 3.76, 9.82], [4.43, 9.3, 10.57], [1.19, 5.42, 6.37], [8.86, 4.35, 7.7], [6.67, 2.97, 4.06], [1.65, 5.33, 0.24], [7.49, 7.8, 6.98], [10.14, 4.69, 4.88], [4.82, 8.51, 5.96], [1.2, 1.35, 7.64], [9.53, 1.91, 3.95], [10.95, 11.01, 3.07], [1.47, 4.02, 8.82], [5.28, 10.83, 8.1], [6.02, 3.94, 6.98], [0.47, 9.93, 8.19], [6.32, 6.88, 9.77]]}}, "density": {"method": "The volume that VASP's r²SCAN+rVV10 gave after the learned potential's quench.", "known_error": "It was 4% from the measured density (root mean square) in 45 oxide glasses and dense films.", "g_per_cm3": 2.21}, "thermal_conductivity": {"method": "Calculated by the harmonic theory of Allen and Feldman, in r²SCAN+rVV10 without spin, by our plane-wave PAW DFT code. That relaxed the cell's atoms again at its volume, to 0.003 eV/Å, and found its force constants by perturbation theory, at 500 eV and Γ. They were interpolated to 4×4×4 wavevectors, with the long-ranged forces of the Born charges. A mode's diffusivity sums its couplings to the others by the heat flux, and we gave that sum's delta function a Gaussian's standard deviation of 1.5 meV, which is four spacings of the lower half of the modes. The modes have Bose–Einstein statistics, and the structure is frozen at every temperature. Anharmonicity, the long free paths of sound waves, any electrons' heat and a film's interfaces are left out.", "known_error": "It usually reads low, and it failed its check on films. For about 55 bulk oxide glasses at room temperature, it gave a median 0.8 of the measured value, and 0.65 to 1.1 for eight in ten. About a quarter of those were measured as diffusivities, which we multiplied by our own heat capacities. For 19 oxide and nitride films the median was 0.8 too, but that range was 0.5 to 1.6, and it predicted the changes between one laboratory's films no better than assuming none. In–Zn and In–Ga–Zn oxides read 0.45 to 0.75, and no oxide of Hf or Zr could be checked. Other temperatures are nearly unchecked, and the cold values can be much lower still, as Si₃N₄'s was at 100 K.", "at_300_k_w_per_m_k": 0.569, "along_x_y_and_z_at_300_k_w_per_m_k": [0.63, 0.603, 0.473], "by_temperature_w_per_m_k": {"100 K": 0.318, "150 K": 0.412, "200 K": 0.479, "250 K": 0.529, "300 K": 0.569, "400 K": 0.626, "500 K": 0.665, "600 K": 0.691}}, "dielectric_response": {"method": "Perturbation theory in r²SCAN+rVV10 by our DFT code, on a shifted 2×2×2 mesh, with the ions' part from the harmonic modes at Γ. One soft mode can dominate that part in a cell.", "known_error": "These weren't themselves checked against measurements. In 356 oxide cells both constants were a median 2% above those of a method in VASP, whose static constant erred by about 25% against measured oxides. That one was 1.6 to 1.8 times too high for five of nine films with much La or Zr, and only 0.4 to 0.6 of the four highest measured constants, those of Nb₂O₅, SrTa₂O₆, LaLuO₃ and a bismuth borate.", "electronic_dielectric_constant": 2.19, "static_dielectric_constant": 5.19, "mean_born_charges_e": {"B": 2.16, "K": 1.18, "O": -1.57, "Si": 3.11}}, "run_times": ["r²SCAN+rVV10 relaxation, perturbation theory with a field and Allen–Feldman sums in our DFT code (102 atoms): 443 s on 16 vCPUs (AMD EPYC)."]}